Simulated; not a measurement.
{"formula": "ScHf3Si4", "space_group": "Pm", "property": "plasma frequency and Fermi velocity", "method": {"name": "r²SCAN", "program": "The DFT code and BoltzTraP2 26.3.1", "known_error": "In our tests on 28 metals, its plasma frequencies missed the measured ones by 13% in the median and were mostly too high, most of all in the magnets Fe and FeSn, at 1.7 and 2.6 times the measured."}, "notes": ["BoltzTraP2 interpolated the bands from 1088 irreducible k-points. The sums over the Fermi surface are at 300 K, without spin–orbit coupling. The plasma frequency is Drude's, unscreened. All electrons are taken to have one mean free path λ, which isn't calculated. Correlations that make electrons heavier are left out."], "values": {"plasma_frequency_eV": 3.07, "rms_fermi_velocity_1e5_m_per_s": 3.85, "resistivity_times_mean_free_path_1e-16_ohm_m2": 21.8, "lowest_plasma_frequency_eV": 2.72, "highest_plasma_frequency_eV": 3.27, "resistivity_times_mean_free_path_along_best_axis_1e-16_ohm_m2": 18.8, "resistivity_times_mean_free_path_along_worst_axis_1e-16_ohm_m2": 29.0}, "structure": {"cell": {"a": 5.259, "b": 3.728, "c": 6.987, "beta": 90.35}, "sites": [["Sc", "1a", 0, 0, 0], ["Hf", "1a", 0.254, 0, 0.5013], ["Hf", "1b", 0.4981, 0.5, 0.1495], ["Hf", "1b", 0.7486, 0.5, 0.6443], ["Si", "1a", 0.514, 0, 0.8653], ["Si", "1a", 0.7368, 0, 0.3663], ["Si", "1b", 0.0121, 0.5, 0.2829], ["Si", "1b", 0.2348, 0.5, 0.7825]], "relaxed_in": "r²SCAN", "starting_structure": "a calculated one from the Materials Project"}, "ground_state": {"method": "r²SCAN", "program": "dft", "energy_above_hull_meV_per_atom": 13, "magnetic_order": "none"}, "notes_on_the_results": {"notes": ["The plasma frequency is 3.27 eV along b, 3.19 at 9° from the normal to the ab plane and 2.72 at 9° from a, with a root mean square of 3.07. On their own k-mesh, these sums have 0.42 states per eV and atom at the Fermi level.", "The resistivity times λ is 18.8 × 10⁻¹⁶ Ω m² at 5° from the normal to the ab plane, 20.1 along b and 29.0 at 5° from a, with a harmonic mean of 21.8."]}, "run_times": {"this_property": ["r²SCAN single point with band energies, 5 runs (8 atoms, 320 k-points): from 15 s (bands at 399 k-points) to 22 s (bands at 320 k-points) on 16 vCPUs (AMD EPYC), summing to 97 s.", "BoltzTraP2, band interpolation and Boltzmann transport, 3 runs (8 atoms): from 5 s (5 bands, 155 irreducible k-points) to 8 s (6 bands, 1,088 irreducible k-points) on 4 vCPUs, summing to 18 s.", "Together these used 27 vCPU-minutes."]}}